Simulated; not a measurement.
{"formula": "CsK3Tl2Cl6", "space_group": "C2/m", "property": "electric field gradients and quadrupole couplings", "method": {"name": "r²SCAN+rVV10", "program": "dft", "known_error": "In our tests on 74 crystals, 83 quadrupole couplings of various elements lay typically 10% from the measured ones, and within 25% four times in five, though small ones can be far off."}, "notes": ["The gradients are for atoms at rest. Vzz is the tensor's principal value of largest size. A coupling is the size of eQVzz/h, for the isotope's tabulated quadrupole moment Q (Stone, IAEA, INDC(NDS)-0833, 2021). A site's number counts its element's sites in the structure's order.", "Spin–orbit coupling is left out, which can move the gradients at and beside Tl. In our tests it moved some heavy elements' by next to nothing, and Bi's in Bi₂Se₃ by over half.", "We haven't compared a gradient at Tl with measurement, so the known error doesn't cover it.", "The remaining notes are on the crystal's structure and ground state.", "Without spin–orbit coupling, the gap in r²SCAN+rVV10 of a halide of Tl or Pb is typically about 10% too narrow.", "With spin–orbit coupling a gap in r²SCAN+rVV10 is usually too narrow, so it needn't be nearer the real one than the gap without."], "caution": "Some of these results are doubtful; see the notes after them.", "structure": {"cell": {"a": 19.821, "b": 4.481, "c": 9.128, "beta": 104.73}, "sites": [["Cs", "2a", 0, 0, 0], ["K", "2c", 0, 0, 0.5], ["K", "4i", 0.3337, 0, 0.1712], ["Tl", "4i", 0.3317, 0, 0.6661], ["Cl", "4i", 0.1663, 0, 0.585], ["Cl", "4i", 0.1745, 0, 0.0791], ["Cl", "4i", 0.4972, 0, 0.2717]], "relaxed_in": "r²SCAN+rVV10", "starting_structure": "a calculated one from the Alexandria database"}, "values": {"sites": {"Cs": {"Vzz_1e21_V_per_m2": -3.88, "asymmetry": 0.87, "isotope": "133Cs", "quadrupole_coupling_size_MHz": 0.322, "highest_NQR_line_MHz": 0.063}, "K1": {"Vzz_1e21_V_per_m2": 1.1, "asymmetry": 0.87, "isotope": "39K", "quadrupole_coupling_size_MHz": 1.61, "highest_NQR_line_MHz": 0.901}, "K2": {"Vzz_1e21_V_per_m2": -0.67, "asymmetry": 0.08, "isotope": "39K", "quadrupole_coupling_size_MHz": 0.981, "highest_NQR_line_MHz": 0.491}, "Tl": {"Vzz_1e21_V_per_m2": -2.18, "asymmetry": 0.18}, "Cl1": {"Vzz_1e21_V_per_m2": 0.61, "asymmetry": 0.18, "Vzz_axis": "at 59° to its shortest bond (to K)", "isotope": "35Cl", "quadrupole_coupling_size_MHz": 1.2, "highest_NQR_line_MHz": 0.604}, "Cl2": {"Vzz_1e21_V_per_m2": -1.97, "asymmetry": 0.25, "Vzz_axis": "along its bonds to Cs and K", "isotope": "35Cl", "quadrupole_coupling_size_MHz": 3.89, "highest_NQR_line_MHz": 1.97}, "Cl3": {"Vzz_1e21_V_per_m2": 1.97, "asymmetry": 0.15, "Vzz_axis": "along its bonds to K and Tl", "isotope": "35Cl", "quadrupole_coupling_size_MHz": 3.88, "highest_NQR_line_MHz": 1.95}}}, "ground_state": {"method": "r²SCAN+rVV10", "program": "dft", "energy_above_hull_meV_per_atom": 29, "magnetic_order": "none"}, "notes_on_the_results": {"notes": ["By Löwdin's projections, Cl1's p orbital along the axis of Vzz holds 1.87 electrons, and the two across it 1.87 each on average; Cl2's p orbital along the axis of Vzz holds 1.89 electrons, and the two across it 1.87 each on average; Cl3's p orbital along the axis of Vzz holds 1.87 electrons, and the two across it 1.88 each on average. These counts move charge from anions to cations, so they compare only between sites with like neighbours, and to about 0.03 electron. In our tests an imbalance of under 0.2 electron followed the gradient poorly.", "Where the asymmetry is near 1, Vzz's sign and axis say little."]}, "run_times": {"this_property": ["r²SCAN+rVV10 single point with electric field gradients (12 atoms, 108 k-points): 7 s on 16 vCPUs (Intel Xeon).", "r²SCAN+rVV10 single point (12 atoms, 108 k-points): 12 s on 16 vCPUs (Intel Xeon).", "Together these used 5.1 vCPU-minutes."]}}